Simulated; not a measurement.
{"formula": "Ba2CrHO3", "space_group": "Immm", "property": "effective masses", "method": {"name": "r²SCAN without spin–orbit coupling or phonons, as the bare bands' conductivity masses, averaged over each edge's carriers at 300 K", "program": "The DFT code and BoltzTraP2 26.3.1", "known_error": "We have no test on magnets or on bands as narrow as its holes', whose masses depend strongly on the functional, and whose real carriers often hop as small polarons."}, "notes": ["A carrier's mass is the harmonic mean over directions.", "The distance to the next band is the least at one k-point, among the states within 0.1 eV of the edge.", "The moments are held in their order, which a real crystal may have lost at 300 K. Another order, even of nearly the same energy, can halve or double a heavy mass.", "Values are capped at 50 mₑ. A heavier mass is only rough, and the interpolation's noise can make it far too light.", "The remaining notes are on the crystal's structure and ground state.", "r²SCAN can choose the wrong magnetic order, or give one to a crystal that really has none."], "caution": "Some of these results are doubtful; see the notes after them.", "values": {"electron_mass_mₑ": 0.66, "electron_masses_by_direction_mₑ": {"along a": 0.23, "along b": 7.6, "along c": "over 50"}, "electron_density_of_states_mass_mₑ": 3.9, "effective_density_of_conduction_states_at_300_K_per_cm3": 1.9e+20, "distance_to_the_next_conduction_band_of_its_spin_eV": 1.63, "hole_mass_mₑ": 4.5, "hole_masses_by_direction_mₑ": {"along b": 3.2, "along a": 3.9, "along c": 11}, "hole_density_of_states_mass_mₑ": 4.0, "effective_density_of_valence_states_at_300_K_per_cm3": 2e+20, "distance_to_the_next_valence_band_of_its_spin_eV": 0.36}, "structure": {"cell": {"a": 3.801, "b": 4.02, "c": 13.452}, "sites": [["Ba", "4i", 0, 0, 0.3531], ["Cr", "2a", 0, 0, 0], ["O", "2d", 0.5, 0, 0.5], ["O", "4i", 0, 0, 0.1483], ["H", "2b", 0, 0.5, 0.5]], "relaxed_in": "r²SCAN", "starting_structure": "a calculated one from the Alexandria database"}, "ground_state": {"method": "r²SCAN", "program": "dft", "energy_above_hull_meV_per_atom": 3, "magnetic_order": "antiferromagnetic"}, "notes_on_the_results": {"notes": ["Electrons: 0.23 mₑ along a, 7.60 along b and 240 along c, with a harmonic mean of 0.66. Their density-of-states mass, with all bands and valleys, is 3.86 mₑ. At the edge's own wavevector, the next band of its spin lies 2.04 eV higher. Among the states within 0.1 eV of the edge, that vertical distance falls to about 1.63 eV.", "The gap of these bands, 0.77 eV, is well under HSE06's, 2.48, but HSE06 can overstate the gaps of such compounds, so either may be the nearer.", "The magnetic cell is twice as large as the crystal's primitive cell. That folds the bands, so the next band can be the same one, brought from another wavevector.", "The remaining notes are on the crystal's structure and ground state.", "Without a U, the gap in r²SCAN of a compound with moments on an open d shell can be several times too narrow."]}, "run_times": {"this_property": ["r²SCAN single point with band energies, 6 runs (14 atoms, 200 k-points, spin-polarised): from 16 s (bands at 1 k-point) to 41 s (bands at 320 k-points) on 16 vCPUs (Intel Xeon), summing to 3.4 min.", "BoltzTraP2, band interpolation and Boltzmann transport (14 atoms, 6 bands, 597 irreducible k-points): 7 s on 4 vCPUs (AMD EPYC).", "Together these used 54 vCPU-minutes."]}}